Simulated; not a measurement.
{"formula": "CaYPd", "space_group": "I4mm", "property": "plasma frequency and Fermi velocity", "method": {"name": "r²SCAN", "program": "The DFT code and BoltzTraP2 26.3.1", "known_error": "In our tests on 28 metals, its plasma frequencies missed the measured ones by 13% in the median and were mostly too high, most of all in the magnets Fe and FeSn, at 1.7 and 2.6 times the measured."}, "notes": ["BoltzTraP2 interpolated the bands from 244 irreducible k-points. The sums over the Fermi surface are at 300 K, without spin–orbit coupling. The plasma frequency is Drude's, unscreened. All electrons are taken to have one mean free path λ, which isn't calculated. Correlations that make electrons heavier are left out."], "structure": {"cell": {"a": 3.544, "c": 13.059}, "sites": [["Ca", "2a", 0, 0, 0], ["Y", "2a", 0, 0, 0.2604], ["Pd", "2a", 0, 0, 0.6461]], "relaxed_in": "r²SCAN", "starting_structure": "a calculated one from the Alexandria database"}, "values": {"plasma_frequency_eV": 4.33, "rms_fermi_velocity_1e5_m_per_s": 5.32, "resistivity_times_mean_free_path_1e-16_ohm_m2": 15.4, "lowest_plasma_frequency_eV": 4.27, "highest_plasma_frequency_eV": 4.44, "resistivity_times_mean_free_path_along_best_axis_1e-16_ohm_m2": 15.1, "resistivity_times_mean_free_path_along_worst_axis_1e-16_ohm_m2": 15.6}, "ground_state": {"method": "r²SCAN", "program": "dft", "energy_above_hull_meV_per_atom": 100, "magnetic_order": "none"}, "notes_on_the_results": {"notes": ["The plasma frequency is 4.27 eV in the ab plane and 4.44 along c, with a root mean square of 4.33. On their own k-mesh, these sums have 0.69 states per eV and atom at the Fermi level.", "The resistivity times λ is 15.6 × 10⁻¹⁶ Ω m² in the ab plane and 15.1 along c, with a harmonic mean of 15.4."]}, "run_times": {"this_property": ["r²SCAN single point with band energies, 3 runs (3 atoms, 512 k-points): from 17 s (bands at 100 k-points) to 36 s (bands at 320 k-points) on 4 vCPUs (Intel Xeon), summing to 76 s.", "BoltzTraP2, band interpolation and Boltzmann transport, 2 runs (3 atoms, 3 bands): 6 s (100 irreducible k-points) and 7 s (244 irreducible k-points) on 4 vCPUs (AMD EPYC).", "Together these used 5.9 vCPU-minutes."]}}